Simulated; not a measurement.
{"material": "amorphous SiO₂/largely crystalline HfO₂ with an oxide layer of 50% Nb and 50% Sc, at 10.9×10¹⁴ cations/cm²", "family": "thinner and thicker dipole layers between amorphous silica and largely crystalline hafnia", "design": {"dopant": "Nb", "codopant": "Sc", "share": 50, "cations": 12}, "added_cations_1e14_per_cm2": {"Nb": 5.44, "Sc": 5.44}, "method": "Learned potentials made this structure. NEP89 quenched the two films, and PET-MAD relaxed them, and then, with every mass set to 25 u, melted the middle of the stack at 5000 K, held it at 3200 K for 4.5 ps, cooled it to 1400 K in 9 ps and then to 100 K, and relaxed it. r²SCAN at 500 eV (PAW, Γ point, dipole correction) then relaxed it for up to 12 steps, towards 0.12 eV/Å. Atoms tagged 0 stayed where the potentials put them, and those tagged 2 moved as one body. The undoped stacks' and crystalline oxides' values were calculated beforehand in the DFT code, with the same PAW files. A threshold shift is the vacuum step of a blank, which is the same stack with a layer of HfO₂, less this stack's. The blank's layer has as many cations as this one. What HSE06 adds to the blank is taken from a blank with eight. No cell was tested for whether bonds still join the silica to the hafnia.", "check_against_measurements": "At this dose the method failed its check. With La, Al and Y, mean shifts from the blank were 0.37 V off, where predicting no shift gives 0.29, though the three came out in the measured order. From the stack with no layer, which wasn't the check's zero, they were 0.20 V off. The measured values were interpolated or scaled from other doses, and the other elements and quantities are unchecked at this one. No measured shift was compared for Nb. Measured with Sc alone, in other stacks: −0.05 V for a whole film of its oxide, with fixed charge taken out (Adachi et al., ECS Transactions 11(4), 157, 2007).", "limits": "There is no silicon channel, gate metal or fixed charge, and the layer was put at the interface by hand. The potentials have no explicit long-range electrostatics. PET-MAD's energies favour large dipoles more than r²SCAN's do, so it probably exaggerates differences between layers. The slab's free faces can set its gap. The melt's height is fixed by an assumed volume for each oxide, which the added thickness mostly repeats.", "note": "This is one small glass. Its step scatters from glass to glass by 0.6 to 1.2 V, depending on the layer, so only the mean of many is a prediction. A state's shares are as the DFT code divides it among the atoms, and another division would give other shares.", "zero_of_the_shifts": "The blank only adds HfO₂ to HfO₂, which should shift nothing, yet its vacuum step lies 0.41 ± 0.05 V from that of the stack with no layer, for an unknown cause. So the zero of these shifts is unsure by about that much, and those from the blank were mostly more negative than the measured ones. This layer's mean shift is negative from the blank and positive from the stack with no layer, so the calculation doesn't show which way it moves a threshold.", "threshold_shift_of_all_cells_V": {"mean": -0.199, "standard_error": 0.065, "cells": 128, "mean_from_the_stack_with_no_layer": 0.211}, "r2SCAN": {"vacuum_step_hafnia_less_silica_eV": -2.836, "slab_gap_eV": 2.344, "highest_filled_state_shares": {"O": 0.95, "Si": 0.03, "Hf": 0.0, "Nb": 0.0, "Sc": 0.02}, "lowest_empty_state_shares": {"O": 0.32, "Si": 0.0, "Hf": 0.07, "Nb": 0.6, "Sc": 0.01}, "threshold_shift_V": 0.853, "largest_force_left_eV_per_angstrom": 0.236, "dopants": {"Nb": {"effective_coordination_number": 4.64, "oxygen_bond_angstrom": 1.92, "share_of_its_oxygens_on_Si": 0.22, "share_of_its_oxygens_on_Hf": 0.52}, "Sc": {"effective_coordination_number": 4.51, "oxygen_bond_angstrom": 2.034, "share_of_its_oxygens_on_Si": 0.41, "share_of_its_oxygens_on_Hf": 0.41}}, "Si_O_Si_bridges": 40, "oxygens_on_one_Si": 16, "O_O_bonds": 0}, "structure_from_the_learned_potentials": {"cell_angstrom": [10.5, 10.5, 31.0], "elements": "O O O O Si O Si O O O O O Si O O Si Si Si O Si Si O O O Si O Si O O Si O O O Si O O O O O Si Si O O Si O O O O O Si Si O O O O O O Si Si O Si O O O Si Si O O Si O O Si O O Hf Hf O O O O O O O O O Hf Hf O Hf O Hf Hf Hf Hf O O Hf O Hf O O O O O O O O Hf Hf O Hf Hf Hf O O O Hf O O O O O O Hf O Hf O O O O O O Hf Hf O O O Hf O O O O Hf Hf O O O Nb Nb O O O Sc O O O O O Sc O O Nb Sc O O O Nb Nb O O Sc O Sc O O O Sc Nb O O", "tags": "101100001101111010111001000011101101111100010001011101000000111001010010112112121122211212111222212212111212222211222221211211111212212111122212111111111111111111111111111111111111", "positions_angstrom": [[3.485, 9.41, 11.281], [8.443, 6.073, 8.036], [7.66, 8.004, 11.936], [3.581, 1.438, 13.569], [9.724, 2.888, 8.517], [2.887, 0.908, 8.222], [4.263, 3.494, 7.19], [10.034, 6.24, 6.026], [0.894, 9.239, 10.282], [1.572, 2.924, 12.666], [4.219, 4.968, 6.523], [9.32, 6.363, 12.912], [3.608, 1.757, 9.411], [5.075, 7.296, 10.476], [9.778, 6.81, 10.388], [7.697, 0.242, 6.047], [9.33, 5.782, 14.4], [8.454, 5.959, 6.403], [8.907, 0.465, 11.897], [4.255, 4.751, 12.387], [8.549, 6.72, 11.533], [3.634, 6.554, 8.384], [2.22, 6.694, 6.22], [3.782, 5.108, 10.893], [1.938, 1.7, 7.135], [7.77, 4.581, 5.812], [6.352, 8.117, 6.306], [4.83, 7.526, 6.162], [7.882, 5.484, 10.636], [6.177, 0.724, 10.616], [7.425, 2.056, 14.17], [3.028, 2.708, 6.434], [8.914, 8.876, 9.193], [9.068, 5.64, 9.464], [8.655, 2.882, 7.33], [9.456, 1.948, 9.793], [1.613, 8.36, 12.765], [8.307, 4.526, 14.446], [2.875, 1.753, 10.847], [8.701, 1.884, 11.214], [7.491, 9.409, 8.69], [9.236, 10.458, 5.603], [0.541, 7.594, 8.121], [2.414, 1.547, 12.377], [6.641, 9.567, 5.574], [3.904, 3.24, 8.782], [10.012, 4.357, 9.152], [6.717, 9.811, 10.042], [6.643, 8.289, 7.889], [3.755, 6.526, 10.02], [8.662, 3.026, 13.878], [1.362, 0.376, 12.67], [7.672, 0.173, 7.681], [4.96, 4.146, 15.921], [0.144, 10.117, 7.888], [0.609, 8.67, 5.72], [5.844, 3.1, 7.018], [0.024, 8.908, 8.969], [0.727, 7.261, 6.52], [7.322, 1.73, 5.495], [2.096, 8.597, 11.214], [5.098, 5.964, 13.185], [2.361, 7.151, 10.549], [1.306, 0.767, 5.963], [0.179, 10.134, 6.258], [1.197, 9.614, 13.728], [0.671, 2.4, 7.936], [8.981, 3.093, 12.264], [3.73, 6.478, 6.787], [7.495, 7.1, 5.761], [5.034, 1.078, 9.588], [7.357, 3.101, 6.401], [2.151, 8.815, 21.584], [4.901, 1.872, 21.683], [7.328, 7.117, 25.077], [3.62, 5.324, 20.21], [5.078, 3.696, 19.742], [8.476, 1.867, 25.505], [2.312, 7.046, 19.715], [8.802, 3.618, 23.692], [2.155, 5.39, 21.632], [4.271, 1.862, 18.027], [3.225, 5.364, 25.502], [0.828, 3.614, 23.499], [0.789, 8.866, 25.458], [5.92, 0.542, 17.966], [3.577, 1.84, 20.048], [8.477, 8.865, 25.505], [6.382, 3.642, 21.376], [6.076, 3.619, 23.492], [0.972, 7.105, 21.386], [3.57, 8.886, 20.13], [8.996, 5.154, 20.007], [7.328, 3.617, 25.078], [3.231, 8.871, 25.501], [6.035, 8.868, 25.446], [4.667, 8.869, 23.972], [9.006, 8.835, 18.092], [9.919, 8.868, 23.983], [3.23, 1.868, 25.501], [10.004, 0.043, 19.947], [3.547, 3.617, 23.684], [7.743, 3.556, 19.859], [5.136, 3.419, 12.393], [4.938, 8.941, 21.791], [3.552, 7.118, 23.692], [10.123, 2.704, 14.561], [4.667, 1.869, 23.972], [7.331, 0.116, 25.078], [0.786, 1.869, 25.46], [9.919, 1.868, 23.984], [2.081, 3.616, 25.082], [6.308, 0.193, 21.355], [2.432, 0.101, 19.794], [8.8, 7.12, 23.687], [6.031, 5.368, 25.449], [2.081, 7.117, 25.083], [6.078, 7.116, 23.49], [0.83, 7.12, 23.498], [4.94, 5.298, 21.825], [3.551, 0.12, 23.685], [9.931, 7.251, 19.992], [7.328, 9.44, 14.634], [2.085, 0.117, 25.084], [4.964, 0.034, 19.753], [6.372, 7.19, 21.405], [7.455, 0.329, 19.534], [10.188, 1.836, 21.857], [7.463, 5.483, 21.421], [0.783, 5.372, 25.45], [7.539, 8.982, 21.49], [8.473, 5.37, 25.502], [4.664, 5.367, 23.974], [1.079, 3.572, 21.391], [6.035, 1.87, 25.445], [7.438, 1.852, 21.7], [10.156, 5.354, 21.773], [5.764, 7.216, 18.135], [10.145, 8.881, 21.82], [8.804, 0.117, 23.692], [0.829, 0.116, 23.503], [6.078, 0.116, 23.492], [1.011, 0.113, 21.383], [9.915, 5.37, 23.978], [2.095, 9.972, 15.048], [10.242, 3.547, 19.891], [4.892, 7.108, 20.044], [9.579, 7.268, 17.227], [4.452, 5.749, 14.994], [2.959, 6.486, 15.638], [6.595, 5.293, 17.922], [9.351, 5.646, 18.056], [2.645, 7.008, 17.582], [5.634, 7.045, 15.977], [5.087, 0.296, 15.919], [3.15, 4.659, 13.68], [0.346, 5.285, 14.756], [2.164, 2.752, 15.679], [8.594, 9.485, 13.06], [0.827, 7.567, 17.087], [8.878, 6.909, 15.492], [1.293, 3.654, 14.363], [5.647, 1.857, 13.347], [4.783, 8.642, 13.89], [3.927, 8.412, 18.082], [10.172, 9.376, 14.134], [5.771, 9.018, 15.361], [5.57, 3.784, 17.739], [5.795, 0.255, 12.127], [2.173, 1.822, 21.595], [5.242, 8.656, 11.815], [6.338, 9.087, 17.412], [8.882, 1.886, 20.259], [4.038, 5.593, 18.133], [7.325, 7.471, 19.522], [6.744, 2.368, 17.513], [3.159, 0.971, 15.533], [8.909, 8.937, 20.048], [2.539, 3.602, 19.857], [7.125, 2.007, 10.772]]}, "structure_after_r2SCAN": {"cell_angstrom": [10.5, 10.5, 31.0], "elements": "O O O O Si O Si O O O O O Si O O Si Si Si O Si Si O O O Si O Si O O Si O O O Si O O O O O Si Si O O Si O O O O O Si Si O O O O O O Si Si O Si O O O Si Si O O Si O O Si O O Hf Hf O O O O O O O O O Hf Hf O Hf O Hf Hf Hf Hf O O Hf O Hf O O O O O O O O Hf Hf O Hf Hf Hf O O O Hf O O O O O O Hf O Hf O O O O O O Hf Hf O O O Hf O O O O Hf Hf O O O Nb Nb O O O Sc O O O O O Sc O O Nb Sc O O O Nb Nb O O Sc O Sc O O O Sc Nb O O", "tags": "101100001101111010111001000011101101111100010001011101000000111001010010112112121122211212111222212212111212222211222221211211111212212111122212111111111111111111111111111111111111", "positions_angstrom": [[3.552, 9.385, 11.194], [8.443, 6.073, 8.036], [7.586, 8.026, 11.832], [3.447, 1.572, 13.553], [9.724, 2.888, 8.517], [2.887, 0.908, 8.222], [4.263, 3.494, 7.19], [10.034, 6.24, 6.026], [0.918, 9.202, 10.278], [1.491, 3.063, 12.565], [4.219, 4.968, 6.523], [9.31, 6.537, 12.844], [3.574, 1.772, 9.414], [5.11, 7.221, 10.39], [9.748, 6.822, 10.346], [7.697, 0.242, 6.047], [9.276, 5.924, 14.317], [8.454, 5.959, 6.403], [8.88, 0.465, 11.899], [4.296, 4.647, 12.215], [8.499, 6.746, 11.457], [3.634, 6.554, 8.384], [2.22, 6.694, 6.22], [3.802, 5.01, 10.738], [1.938, 1.7, 7.135], [7.77, 4.581, 5.812], [6.352, 8.117, 6.306], [4.83, 7.526, 6.162], [7.864, 5.474, 10.615], [6.152, 0.766, 10.644], [7.394, 2.18, 14.165], [3.028, 2.708, 6.434], [8.912, 8.907, 9.23], [9.06, 5.624, 9.447], [8.655, 2.882, 7.33], [9.486, 1.933, 9.788], [1.686, 8.454, 12.759], [8.276, 4.656, 14.306], [2.786, 1.776, 10.818], [8.698, 1.878, 11.186], [7.491, 9.409, 8.69], [9.236, 10.458, 5.603], [0.541, 7.594, 8.121], [2.313, 1.657, 12.348], [6.641, 9.567, 5.574], [3.904, 3.24, 8.782], [10.012, 4.357, 9.152], [6.673, 9.838, 10.032], [6.643, 8.289, 7.889], [3.756, 6.474, 9.989], [8.633, 3.126, 13.814], [1.285, 0.474, 12.683], [7.672, 0.173, 7.681], [4.916, 4.602, 15.605], [0.144, 10.117, 7.888], [0.609, 8.67, 5.72], [5.844, 3.1, 7.018], [0.024, 8.908, 8.969], [0.727, 7.261, 6.52], [7.322, 1.73, 5.495], [2.153, 8.592, 11.191], [5.273, 5.833, 12.847], [2.404, 7.098, 10.626], [1.306, 0.767, 5.963], [0.179, 10.134, 6.258], [1.208, 9.688, 13.715], [0.671, 2.4, 7.936], [8.969, 3.107, 12.211], [3.73, 6.478, 6.787], [7.495, 7.1, 5.761], [4.983, 1.088, 9.648], [7.357, 3.101, 6.401], [1.699, 8.942, 21.224], [4.429, 2.015, 21.318], [6.845, 7.257, 24.699], [3.186, 5.451, 19.841], [4.616, 3.748, 19.34], [7.992, 2.007, 25.127], [1.962, 7.181, 19.359], [8.319, 3.758, 23.314], [1.688, 5.521, 21.248], [3.732, 1.717, 17.557], [2.742, 5.503, 25.125], [0.345, 3.754, 23.122], [0.306, 9.006, 25.08], [5.554, 0.728, 17.63], [3.137, 1.971, 19.635], [7.994, 9.005, 25.128], [5.9, 3.76, 21.004], [5.593, 3.759, 23.115], [0.542, 7.24, 20.972], [3.151, 9.008, 19.773], [8.523, 5.249, 19.602], [6.845, 3.757, 24.701], [2.748, 9.01, 25.124], [5.552, 9.008, 25.069], [4.184, 9.009, 23.594], [8.615, 9.058, 17.77], [9.436, 9.007, 23.605], [2.747, 2.007, 25.123], [9.625, 0.234, 19.59], [3.064, 3.757, 23.306], [7.292, 3.654, 19.527], [5.067, 3.26, 12.309], [4.48, 9.086, 21.435], [3.068, 7.258, 23.314], [10.109, 2.883, 14.511], [4.184, 2.009, 23.594], [6.848, 0.256, 24.701], [0.303, 2.008, 25.082], [9.436, 2.008, 23.606], [1.598, 3.756, 24.704], [5.868, 0.336, 21.018], [2.019, 0.209, 19.447], [8.317, 7.26, 23.309], [5.547, 5.508, 25.071], [1.598, 7.257, 24.705], [5.594, 7.256, 23.113], [0.346, 7.26, 23.12], [4.443, 5.363, 21.464], [3.067, 0.26, 23.307], [9.577, 7.481, 19.506], [7.241, 9.519, 14.459], [1.602, 0.256, 24.706], [4.573, 0.19, 19.414], [5.982, 7.369, 21.077], [7.079, 0.436, 19.227], [9.747, 1.982, 21.506], [6.97, 5.625, 21.018], [0.3, 5.511, 25.073], [7.111, 9.158, 21.198], [7.99, 5.51, 25.124], [4.181, 5.506, 23.596], [0.628, 3.71, 21.004], [5.552, 2.01, 25.068], [6.983, 1.991, 21.368], [9.673, 5.528, 21.361], [5.452, 7.434, 17.865], [9.682, 9.016, 21.438], [8.32, 0.257, 23.315], [0.346, 0.256, 23.125], [5.595, 0.256, 23.114], [0.598, 0.253, 21.016], [9.432, 5.51, 23.6], [2.116, 10.036, 15.034], [9.786, 3.658, 19.53], [4.517, 7.22, 19.736], [9.351, 7.452, 17.11], [4.414, 6.202, 14.508], [2.858, 6.817, 15.208], [6.396, 5.526, 17.838], [9.114, 5.72, 17.748], [2.388, 7.16, 17.103], [5.591, 7.216, 15.827], [5.026, 0.503, 15.486], [3.162, 4.856, 13.466], [0.302, 5.482, 14.688], [2.126, 3.042, 15.583], [8.664, 9.429, 12.988], [0.577, 7.831, 16.903], [8.732, 7.051, 15.361], [1.248, 3.859, 14.24], [5.565, 1.817, 13.472], [4.78, 8.273, 13.716], [3.624, 8.558, 17.754], [10.195, 9.377, 14.136], [5.66, 9.151, 15.116], [5.287, 4.158, 17.387], [5.798, 0.288, 12.164], [1.735, 1.966, 21.191], [5.362, 8.64, 11.591], [6.018, 9.298, 17.114], [8.448, 2.019, 19.913], [3.752, 5.715, 17.787], [6.965, 7.721, 19.226], [6.273, 2.567, 17.241], [3.001, 1.175, 15.537], [8.49, 9.157, 19.716], [2.09, 3.738, 19.468], [7.142, 2.011, 10.701]]}, "run_times": ["melt and quench of 2 cells with the learned potential PET-MAD, 64 runs (180 atoms): 2,268 to 5,567 s each on 4 vCPUs (AMD EPYC, Intel Xeon).", "r²SCAN relaxation, 128 runs (180 atoms): 93 to 1,139 s each on 16 vCPUs (AMD EPYC, Intel Xeon).", "HSE06 single point, 4 runs (180 atoms): 490 to 1,133 s each on 16 vCPUs (AMD EPYC, Intel Xeon)."]}